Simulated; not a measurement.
{"formula": "PbCu2O2", "space_group": "C2/c", "property": "dielectric response", "method": {"name": "r²SCAN perturbation theory, at 0 K", "program": "dft", "known_error": "In our tests of r²SCAN on salts of Pb or Bi, without spin–orbit coupling, the static permittivity was typically 17% from the measured one and up to 68% (12 crystals), and no electronic permittivity under 10 was compared with a measurement."}, "notes": ["Our six compounds of Cu had electronic permittivities 15 to 38% too high.", "The indices and the reflectance, at normal incidence, hold well below the gap and above the vibrations, and the polarisability is by Clausius and Mossotti's relation. A single permittivity is a mean over directions, and the single index and the reflectance follow from the mean electronic permittivity. The principal indices are listed lowest first, and the birefringence is their spread.", "Tensors have x along a and y in the plane of a and b, and a Born tensor is that of the atom at its site's listed position, with a row for each direction of the field. An element's sites are numbered in the structure's order.", "The listed frequencies are harmonic, at Γ and transverse, with each degenerate set given once. Stability away from Γ wasn't calculated.", "The remaining notes are on the crystal's structure and ground state.", "r²SCAN binds monovalent Cu in oxides too weakly against divalent Cu and the metal, by about 0.1 eV for each Cu atom in our test against measurement. So it makes Cu₂O unstable against CuO and Cu, though the real one is stable.", "r²SCAN puts Cu's and Ag's filled d levels too high, so such a compound's gap is typically 0.8 to 1.5 eV too narrow, and can close.", "With spin–orbit coupling a gap in r²SCAN is usually too narrow, so it needn't be nearer the real one than the gap without."], "caution": "Some of these results are doubtful; see the notes after them.", "values": {"static_permittivity": 16.6, "electronic_permittivity": 7.98, "ionic_permittivity": 8.63, "refractive_index": 2.82, "principal_refractive_indices": [2.75, 2.831, 2.892], "birefringence": 0.142, "reflectance_below_the_gap": 0.228, "electronic_polarisability_Å3_per_formula_unit": 12.6, "static_permittivity_tensor": [[17.0, 0, 6.8], [0, 12.1, 0], [6.8, 0, 20.7]], "electronic_permittivity_tensor": [[7.96, 0, 0.15], [0, 8.36, 0], [0.15, 0, 7.62]], "born_charges_e": [{"site": "Pb", "mean": 3.28, "tensor": [[3.12, 0, 0.54], [0, 3.25, 0], [0.46, 0, 3.47]]}, {"site": "Cu1", "mean": 0.64, "tensor": [[0.16, 0.26, -0.12], [0.45, 1.2, 0.5], [0.03, 0.5, 0.56]]}, {"site": "Cu2", "mean": 0.62, "tensor": [[1.0, 0.51, -0.4], [0.53, 0.07, -0.03], [-0.52, -0.15, 0.79]]}, {"site": "O", "mean": -2.27, "tensor": [[-2.14, 0.62, -0.01], [0.61, -2.26, 0.02], [0.01, -0.01, -2.41]]}], "infrared_active_frequencies_cm-1": [31, 66, 79, 84, 102, 109, 115, 122, 137, 141, 197, 199, 322, 369, 537, 547, 590, 610], "permittivity_that_each_adds": [1.84, 0.0, 2.73, 0.0, 0.15, 0.09, 0.21, 0.15, 0.01, 0.06, 0.07, 0.85, 1.15, 0.56, 0.39, 0.15, 0.11, 0.11], "other_optical_frequencies_cm-1": [67, 94, 112, 257, 294, 461, 482, 517, 528], "highest_polar_longitudinal_frequency_cm-1": 626}, "structure": {"cell": {"a": 8.125, "b": 8.349, "c": 6.013, "beta": 132.51}, "sites": [["Pb", "4e", 0, 0.3769, 0.25], ["Cu", "4a", 0, 0, 0], ["Cu", "4c", 0.25, 0.25, 0], ["O", "8f", 0.1709, 0.1803, 0.2074]], "relaxed_in": "r²SCAN", "starting_structure": "a measured one from the Crystallography Open Database"}, "ground_state": {"method": "r²SCAN", "program": "dft", "energy_above_hull_meV_per_atom": 15, "magnetic_order": "none"}, "notes_on_the_results": {"notes": ["The least direct gap is only 0.99 eV in r²SCAN, whose gaps are usually too narrow, and spin–orbit coupling is left out, so the electronic permittivity and the figures that follow from it may be far off.", "Of the 8.63 that the ions add to the mean permittivity, 2.73 comes from the vibration at 79 cm⁻¹ (kinetic energy 62% Cu and 35% Pb), 1.84 from that at 31 cm⁻¹ (73% Cu, 17% Pb and 10% O) and 1.15 from that at 322 cm⁻¹ (86% O and 11% Cu). The polar vibrations' mean frequency, weighted by what each adds and taken over inverse squares, is 60 cm⁻¹.", "The lowest optical vibration's kinetic energy is 73% Cu, 17% Pb and 10% O, and the highest one's 76% O and 24% Cu.", "The structure's symmetry forbids piezoelectricity."]}, "run_times": {"this_property": ["r²SCAN DFPT Γ-point phonons, permittivity and Born charges with their ground state (10 atoms, 144 k-points, further k-points of its own for the field's response): 67 s on 16 vCPUs (AMD EPYC).", "r²SCAN DFPT Γ-point phonons with their ground state (10 atoms, 576 k-points): 88 s on 16 vCPUs (AMD EPYC).", "Together these used 41 vCPU-minutes."]}}